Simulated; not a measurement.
{"formula": "C16H15N2O3P", "space_group": "P-1", "property": "Bader charges", "method": {"name": "r²SCAN+rVV10, with Bader's analysis of the density", "program": "our DFT code", "known_error": "In our tests on over 100 crystals, our DFT code's and VASP's mean charges of an element differed by 0.01 e in the median, and by about 0.3 e at most, in perchlorates, where our DFT code's match a calculation with all the electrons."}, "notes": ["Sites are numbered by element in the order of the structure's list, and are given only where an element's atoms differ by 0.05 e or more.", "A Bader charge is not an oxidation state: in a salt it's usually smaller, and in an alloy it also counts how the atoms share the space.", "Our own script averages the atoms' charges, and gives any maximum of the density on a bond between two like atoms of a non-metal or metalloid to those atoms.", "The remaining notes are on the crystal's structure and ground state.", "In a crystal of molecules, the gap in r²SCAN+rVV10 was typically 35 to 45% narrower than by G₀W₀ in our tests."], "structure": {"cell": {"a": 6.841, "b": 9.445, "c": 11.901, "alpha": 77.49, "beta": 73.59, "gamma": 74.05}, "sites": [["C", "2i", 0.0457, 0.1296, 0.2766], ["C", "2i", 0.0157, 0.7647, 0.4076], ["C", "2i", 0.0522, 0.5159, 0.3132], ["C", "2i", 0.1078, 0.3589, 0.7063], ["C", "2i", 0.1228, 0.2329, 0.6575], ["C", "2i", 0.1443, 0.1347, 0.065], ["C", "2i", 0.0657, 0.834, 0.9369], ["C", "2i", 0.1997, 0.118, 0.1718], ["C", "2i", 0.1871, 0.5196, 0.3788], ["C", "2i", 0.1659, 0.8398, 0.7243], ["C", "2i", 0.2035, 0.4553, 0.8587], ["C", "2i", 0.2537, 0.3572, 0.777], ["C", "2i", 0.2202, 0.8206, 0.8322], ["C", "2i", 0.3437, 0.4461, 0.9261], ["C", "2i", 0.4469, 0.2548, 0.7668], ["C", "2i", 0.4244, 0.7456, 0.1616], ["H", "2i", 0.012, 0.8596, 0.446], ["H", "2i", 0.0912, 0.1125, 0.3595], ["H", "2i", 0.0705, 0.4138, 0.28], ["H", "2i", 0.0566, 0.5377, 0.8719], ["H", "2i", 0.1107, 0.8182, 1.0198], ["H", "2i", 0.24, 0.1315, 0.6708], ["H", "2i", 0.2646, 0.1232, -0.0164], ["H", "2i", 0.2684, 0.6446, 0.4783], ["H", "2i", 0.3142, 0.4273, 0.3973], ["H", "2i", 0.3631, 0.0944, 0.1741], ["H", "2i", 0.3086, 0.5225, 0.9892], ["H", "2i", 0.274, 0.8247, 0.1686], ["H", "2i", 0.3819, 0.0752, 0.4302], ["H", "2i", 0.3836, 0.793, 0.8349], ["H", "2i", 0.5011, 0.1788, 0.702], ["P", "2i", 0.36, 0.8179, 0.5866], ["O", "2i", 0.2929, 0.9422, 0.4914], ["O", "2i", 0.3886, 0.6627, 0.5611], ["O", "2i", 0.432, 0.1696, 0.3871], ["N", "2i", 0.1656, 0.6423, 0.4245], ["N", "2i", 0.4726, 0.6529, 0.0826]], "relaxed_in": "r²SCAN+rVV10", "starting_structure": "a measured one from the Crystallography Open Database"}, "values": {"mean_charges_e": {"C": 0.07, "H": 0.16, "P": 3.68, "O": -1.52, "N": -1.34}, "charges_of_unlike_sites_e": {"C1": -0.06, "C2": 0.5, "C3": 0.01, "C4": 0.0, "C5": 0.01, "C6": -0.05, "C7": -0.04, "C8": -0.05, "C9": 0.48, "C10": -0.68, "C11": -0.03, "C12": 0.0, "C13": -0.04, "C14": 0.55, "C15": -0.05, "C16": 0.55, "H1": 0.17, "H2": 0.07, "H3": 0.1, "H4": 0.07, "H5": 0.06, "H6": 0.1, "H7": 0.05, "H8": 0.58, "H9": 0.2, "H10": 0.05, "H11": 0.1, "H12": 0.06, "H13": 0.67, "H14": 0.07, "H15": 0.09, "O1": -1.54, "O2": -1.52, "O3": -1.49, "N1": -1.39, "N2": -1.28}, "mean_basin_volumes_Å3": {"C": 10.9, "H": 5.5, "P": 3.4, "O": 17.9, "N": 15.0}}, "ground_state": {"method": "r²SCAN+rVV10", "program": "our DFT code", "energy_above_hull_meV_per_atom": 192, "magnetic_order": "none"}, "notes_on_the_results": {"notes": ["The remaining notes are on the crystal's structure and ground state.", "Its volume ends 7% smaller than in the measured structure from which it began. The calculation leaves out thermal and zero-point expansion."]}, "run_times": {"this_property": ["Our DFT code, r²SCAN+rVV10 single point with Bader charges (74 atoms, 72 k-points): 40 s on 16 vCPUs (AMD EPYC)."]}}